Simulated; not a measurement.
{"material": "amorphous Si₀.₆Zr₀.₄O₁.₄₅N₀.₃₆ on GaN", "family": "amorphous insulators on GaN and silicon carbide", "design": {"channel": "GaN", "host": "Si", "guest": "Zr", "share": 0.4, "nitrogen": 0.2}, "what": "one periodic stack of amorphous Si₀.₆Zr₀.₄O₁.₄₅N₀.₃₆ and GaN(0001), with two interfaces", "formula": "Ga120Zr16H18N136O65Si24", "method": "Quenched from the melt with the learned potential PET-MAD, and partly relaxed in r²SCAN with the channel's inner planes held. The barriers use this stack's line-up, HSE06 edges for the channel, and dielectric-dependent PBE0 edges for the vibrating glass. The channel is two mirrored halves, whose backs are capped with hydrogen and face each other across a gap.", "check_against_measurements": {"summary": "Barriers for holes were compared with 18 photoemission values from three groups, mostly of simple oxides on GaN. A change of insulator within one group's values was 0.63 eV off, against 1.03 eV for predicting no change, but among the metal oxides alone it was hardly better than predicting no change. Barriers for electrons failed the same check (1.6 eV off, no better than no change), and oxynitrides, the interface's own dipole and the other properties are unchecked.", "properties": {"barrier for holes": {"bar": "missed, with an error in a change of 0.63 eV, where 0.5 was allowed and predicting no change gives 1.03", "least_change_taken_as_resolved": "0.65 eV"}}, "failed": {"barrier for electrons": "an error in a change of 1.63 eV, against a bar of 0.50 and 1.60 for predicting no change"}}, "known_limit": "Against 12 measured cases on GaN and SiC, ten of this method's conduction edges were within about 0.8 eV, as often high as low. MgO's was about 3 eV too low, and that of an oxide of Al and Ti 1.5 eV too high. So a change in the barrier for electrons between insulators was no better than predicting none.", "caveats": ["By our own rule, a cell is partly crystallised if its cations' strongest Bragg peak is over half a perfect crystal's. Glassy ones have 0.15 to 0.4 of it, and some lie between.", "The hybrid's gaps of these glasses can miss those of real films by about 2 eV either way. Silica's is 9.9 eV against a measured 8.9 (Afanas'ev and Stesmans, 2000), and MgO's barriers on GaN are 2.3 eV for holes and 0.1 for electrons, against a measured 1.2 and 2.8 (Supardan and colleagues, 2019)."], "against_photoemission": "This very pair wasn't compared. In the check's SiO₂ on GaN, the barrier for holes is within 0.1 eV of the median of 2 series of measurements (whose values span 1.2 eV). Nitrogen moves the valence edge, and this design may miss by another amount.", "quench_ps": 13.8, "partly_crystallised": false, "strongest_bragg_peak_of_the_cations": 0.143, "barriers_ev": {"electrons": 2.467, "holes": 0.269}, "r2scan_gap_at_one_k_point_ev": 1.416, "largest_force_left_ev_angstrom": 0.096, "structure_from_learned_potential": {"lattice_angstrom": [[9.567, 5.524, 0.0], [-9.567, 5.524, 0.0], [0.0, 0.0, 44.84]], "sites_fractional": [["Ga", 0.0095, 0.504, 0.6221], ["Ga", 0.1678, 0.8387, 0.624], ["Ga", 0.9998, 0.9976, 0.6281], ["Ga", 0.1569, 0.3366, 0.6276], ["Ga", 0.3291, 0.679, 0.6261], ["Ga", 0.3386, 0.18, 0.6292], ["Ga", 0.4845, 0.5054, 0.6231], ["Ga", 0.6651, 0.8364, 0.6264], ["Ga", 0.5072, 0.0053, 0.6262], ["Ga", 0.67, 0.3406, 0.6237], ["Ga", 0.8332, 0.6669, 0.6239], ["Ga", 0.8344, 0.1691, 0.623], ["N", 0.1678, 0.6789, 0.6089], ["N", 0.3379, 0.0098, 0.6146], ["N", 0.1664, 0.1689, 0.6141], ["N", 0.3198, 0.5064, 0.6095], ["N", 0.5025, 0.8397, 0.6106], ["N", 0.5016, 0.3425, 0.6116], ["N", 0.6645, 0.6669, 0.6127], ["N", 0.8359, 0.0015, 0.6126], ["N", 0.6683, 0.1717, 0.6103], ["N", 0.8399, 0.5056, 0.6106], ["N", 0.9989, 0.834, 0.611], ["N", 0.9951, 0.3297, 0.6089], ["Ga", 0.168, 0.6685, 0.5666], ["Ga", 0.3347, 0.0021, 0.5688], ["Ga", 0.1668, 0.1672, 0.5694], ["Ga", 0.3302, 0.5006, 0.5672], ["Ga", 0.4999, 0.8337, 0.5678], ["Ga", 0.4994, 0.3339, 0.5679], ["Ga", 0.6661, 0.6668, 0.5679], ["Ga", 0.8341, 0.9998, 0.5683], ["Ga", 0.6669, 0.1668, 0.5672], ["Ga", 0.8345, 0.5007, 0.5671], ["Ga", 0.0003, 0.8337, 0.5674], ["Ga", 0.0003, 0.3325, 0.5665], ["N", 0.0, 0.5, 0.5535], ["N", 0.1667, 0.8333, 0.5535], ["N", 0.0, 0.0, 0.5535], ["N", 0.1667, 0.3333, 0.5535], ["N", 0.3333, 0.6667, 0.5535], ["N", 0.3333, 0.1667, 0.5535], ["N", 0.5, 0.5, 0.5535], ["N", 0.6667, 0.8333, 0.5535], ["N", 0.5, 0.0, 0.5535], ["N", 0.6667, 0.3333, 0.5535], ["N", 0.8333, 0.6667, 0.5535], ["N", 0.8333, 0.1667, 0.5535], ["Ga", 0.0, 0.5, 0.5099], ["Ga", 0.1667, 0.8333, 0.5099], ["Ga", 0.0, 0.0, 0.5099], ["Ga", 0.1667, 0.3333, 0.5099], ["Ga", 0.3333, 0.6667, 0.5099], ["Ga", 0.3333, 0.1667, 0.5099], ["Ga", 0.5, 0.5, 0.5099], ["Ga", 0.6667, 0.8333, 0.5099], ["Ga", 0.5, 0.0, 0.5099], ["Ga", 0.6667, 0.3333, 0.5099], ["Ga", 0.8333, 0.6667, 0.5099], ["Ga", 0.8333, 0.1667, 0.5099], ["N", 0.1667, 0.6667, 0.4956], ["N", 0.3333, 1.0, 0.4956], ["N", 0.1667, 0.1667, 0.4956], ["N", 0.3333, 0.5, 0.4956], ["N", 0.5, 0.8333, 0.4956], ["N", 0.5, 0.3333, 0.4956], ["N", 0.6667, 0.6667, 0.4956], ["N", 0.8333, 1.0, 0.4956], ["N", 0.6667, 0.1667, 0.4956], ["N", 0.8333, 0.5, 0.4956], ["N", 0.0, 0.8333, 0.4956], ["N", 1.0, 0.3333, 0.4956], ["Ga", 0.1667, 0.6667, 0.452], ["Ga", 0.3333, 1.0, 0.452], ["Ga", 0.1667, 0.1667, 0.452], ["Ga", 0.3333, 0.5, 0.452], ["Ga", 0.5, 0.8333, 0.452], ["Ga", 0.5, 0.3333, 0.452], ["Ga", 0.6667, 0.6667, 0.452], ["Ga", 0.8333, 1.0, 0.452], ["Ga", 0.6667, 0.1667, 0.452], ["Ga", 0.8333, 0.5, 0.452], ["Ga", 0.0, 0.8333, 0.452], ["Ga", 1.0, 0.3333, 0.452], ["N", 0.0, 0.5, 0.4377], ["N", 0.1667, 0.8333, 0.4377], ["N", 0.0, 0.0, 0.4377], ["N", 0.1667, 0.3333, 0.4377], ["N", 0.3333, 0.6667, 0.4377], ["N", 0.3333, 0.1667, 0.4377], ["N", 0.5, 0.5, 0.4377], ["N", 0.6667, 0.8333, 0.4377], ["N", 0.5, 0.0, 0.4377], ["N", 0.6667, 0.3333, 0.4377], ["N", 0.8333, 0.6667, 0.4377], ["N", 0.8333, 0.1667, 0.4377], ["Ga", 0.0, 0.5, 0.394], ["Ga", 0.1667, 0.8333, 0.394], ["Ga", 0.0, 0.0, 0.394], ["Ga", 0.1667, 0.3333, 0.394], ["Ga", 0.3333, 0.6667, 0.394], ["Ga", 0.3333, 0.1667, 0.394], ["Ga", 0.5, 0.5, 0.394], ["Ga", 0.6667, 0.8333, 0.394], ["Ga", 0.5, 0.0, 0.394], ["Ga", 0.6667, 0.3333, 0.394], ["Ga", 0.8333, 0.6667, 0.394], ["Ga", 0.8333, 0.1667, 0.394], ["N", 0.1667, 0.6667, 0.3798], ["N", 0.3333, 1.0, 0.3798], ["N", 0.1667, 0.1667, 0.3798], ["N", 0.3333, 0.5, 0.3798], ["N", 0.5, 0.8333, 0.3798], ["N", 0.5, 0.3333, 0.3798], ["N", 0.6667, 0.6667, 0.3798], ["N", 0.8333, 1.0, 0.3798], ["N", 0.6667, 0.1667, 0.3798], ["N", 0.8333, 0.5, 0.3798], ["N", 0.0, 0.8333, 0.3798], ["N", 1.0, 0.3333, 0.3798], ["H", 0.3333, 1.0, 0.357], ["H", 0.1667, 0.1667, 0.357], ["H", 0.3333, 0.5, 0.357], ["H", 0.5, 0.8333, 0.357], ["H", 0.6667, 0.6667, 0.357], ["H", 0.6667, 0.1667, 0.357], ["H", 0.8333, 0.5, 0.357], ["H", 0.0, 0.8333, 0.357], ["H", 1.0, 0.3333, 0.357], ["Ga", 0.0016, 0.5039, 0.9995], ["Ga", 0.1661, 0.8352, 0.0012], ["Ga", 0.9963, 0.9916, 0.0037], ["Ga", 0.1683, 0.3323, 0.002], ["Ga", 0.3325, 0.6618, 1.0], ["Ga", 0.3366, 0.1666, 0.0001], ["Ga", 0.5003, 0.4951, 0.0035], ["Ga", 0.6606, 0.8222, 0.0009], ["Ga", 0.5011, 0.0002, 0.9975], ["Ga", 0.6685, 0.3321, 0.9999], ["Ga", 0.8309, 0.6591, 0.0017], ["Ga", 0.8296, 0.1545, 0.9954], ["N", 0.1687, 0.669, 0.0149], ["N", 0.3346, 0.0005, 0.014], ["N", 0.1661, 0.1639, 0.0131], ["N", 0.3315, 0.4948, 0.0154], ["N", 0.4979, 0.8319, 0.0132], ["N", 0.5004, 0.3281, 0.0154], ["N", 0.6665, 0.6618, 0.0168], ["N", 0.8297, 0.9941, 0.015], ["N", 0.6705, 0.1641, 0.0128], ["N", 0.833, 0.4948, 0.0154], ["N", 0.9978, 0.8262, 0.0156], ["N", 0.9983, 0.3297, 0.0106], ["Ga", 0.167, 0.6671, 0.0579], ["Ga", 0.3343, 0.0001, 0.0577], ["Ga", 0.1675, 0.1666, 0.0582], ["Ga", 0.3334, 0.5002, 0.0588], ["Ga", 0.4998, 0.8337, 0.0573], ["Ga", 0.5008, 0.3326, 0.0584], ["Ga", 0.6673, 0.667, 0.0591], ["Ga", 0.8318, 0.9996, 0.058], ["Ga", 0.6675, 0.1661, 0.0567], ["Ga", 0.833, 0.4991, 0.0583], ["Ga", 0.9997, 0.8314, 0.0588], ["Ga", 0.9983, 0.3324, 0.0569], ["N", 0.0, 0.5, 0.0722], ["N", 0.1667, 0.8333, 0.0722], ["N", 0.0, 0.0, 0.0722], ["N", 0.1667, 0.3333, 0.0722], ["N", 0.3333, 0.6667, 0.0722], ["N", 0.3333, 0.1667, 0.0722], ["N", 0.5, 0.5, 0.0722], ["N", 0.6667, 0.8333, 0.0722], ["N", 0.5, 0.0, 0.0722], ["N", 0.6667, 0.3333, 0.0722], ["N", 0.8333, 0.6667, 0.0722], ["N", 0.8333, 0.1667, 0.0722], ["Ga", 0.0, 0.5, 0.1158], ["Ga", 0.1667, 0.8333, 0.1158], ["Ga", 0.0, 0.0, 0.1158], ["Ga", 0.1667, 0.3333, 0.1158], ["Ga", 0.3333, 0.6667, 0.1158], ["Ga", 0.3333, 0.1667, 0.1158], ["Ga", 0.5, 0.5, 0.1158], ["Ga", 0.6667, 0.8333, 0.1158], ["Ga", 0.5, 0.0, 0.1158], ["Ga", 0.6667, 0.3333, 0.1158], ["Ga", 0.8333, 0.6667, 0.1158], ["Ga", 0.8333, 0.1667, 0.1158], ["N", 0.1667, 0.6667, 0.1301], ["N", 0.3333, 1.0, 0.1301], ["N", 0.1667, 0.1667, 0.1301], ["N", 0.3333, 0.5, 0.1301], ["N", 0.5, 0.8333, 0.1301], ["N", 0.5, 0.3333, 0.1301], ["N", 0.6667, 0.6667, 0.1301], ["N", 0.8333, 1.0, 0.1301], ["N", 0.6667, 0.1667, 0.1301], ["N", 0.8333, 0.5, 0.1301], ["N", 0.0, 0.8333, 0.1301], ["N", 1.0, 0.3333, 0.1301], ["Ga", 0.1667, 0.6667, 0.1738], ["Ga", 0.3333, 1.0, 0.1738], ["Ga", 0.1667, 0.1667, 0.1738], ["Ga", 0.3333, 0.5, 0.1738], ["Ga", 0.5, 0.8333, 0.1738], ["Ga", 0.5, 0.3333, 0.1738], ["Ga", 0.6667, 0.6667, 0.1738], ["Ga", 0.8333, 1.0, 0.1738], ["Ga", 0.6667, 0.1667, 0.1738], ["Ga", 0.8333, 0.5, 0.1738], ["Ga", 0.0, 0.8333, 0.1738], ["Ga", 1.0, 0.3333, 0.1738], ["N", 0.0, 0.5, 0.188], ["N", 0.1667, 0.8333, 0.188], ["N", 0.0, 0.0, 0.188], ["N", 0.1667, 0.3333, 0.188], ["N", 0.3333, 0.6667, 0.188], ["N", 0.3333, 0.1667, 0.188], ["N", 0.5, 0.5, 0.188], ["N", 0.6667, 0.8333, 0.188], ["N", 0.5, 0.0, 0.188], ["N", 0.6667, 0.3333, 0.188], ["N", 0.8333, 0.6667, 0.188], ["N", 0.8333, 0.1667, 0.188], ["Ga", 0.0, 0.5, 0.2317], ["Ga", 0.1667, 0.8333, 0.2317], ["Ga", 0.0, 0.0, 0.2317], ["Ga", 0.1667, 0.3333, 0.2317], ["Ga", 0.3333, 0.6667, 0.2317], ["Ga", 0.3333, 0.1667, 0.2317], ["Ga", 0.5, 0.5, 0.2317], ["Ga", 0.6667, 0.8333, 0.2317], ["Ga", 0.5, 0.0, 0.2317], ["Ga", 0.6667, 0.3333, 0.2317], ["Ga", 0.8333, 0.6667, 0.2317], ["Ga", 0.8333, 0.1667, 0.2317], ["N", 0.1667, 0.6667, 0.246], ["N", 0.3333, 1.0, 0.246], ["N", 0.1667, 0.1667, 0.246], ["N", 0.3333, 0.5, 0.246], ["N", 0.5, 0.8333, 0.246], ["N", 0.5, 0.3333, 0.246], ["N", 0.6667, 0.6667, 0.246], ["N", 0.8333, 1.0, 0.246], ["N", 0.6667, 0.1667, 0.246], ["N", 0.8333, 0.5, 0.246], ["N", 0.0, 0.8333, 0.246], ["N", 1.0, 0.3333, 0.246], ["H", 0.3333, 1.0, 0.2687], ["H", 0.1667, 0.1667, 0.2687], ["H", 0.3333, 0.5, 0.2687], ["H", 0.5, 0.8333, 0.2687], ["H", 0.6667, 0.6667, 0.2687], ["H", 0.6667, 0.1667, 0.2687], ["H", 0.8333, 0.5, 0.2687], ["H", 0.0, 0.8333, 0.2687], ["H", 1.0, 0.3333, 0.2687], ["O", 0.3925, 0.4784, 0.6605], ["O", 0.8539, 0.6462, 0.6701], ["O", 0.1505, 0.6496, 0.7079], ["Si", 0.7362, 0.4876, 0.6862], ["N", 0.0736, 0.7083, 0.8346], ["N", 0.5086, 0.552, 0.8614], ["Zr", 0.5414, 0.8459, 0.6979], ["Si", 0.2802, 0.2432, 0.9314], ["N", 0.8333, 0.4338, 0.8172], ["Si", 0.9787, 0.2432, 0.6919], ["Zr", 0.0772, 0.5486, 0.7477], ["N", 0.6776, 0.7974, 0.9592], ["Si", 0.8246, 0.9399, 0.9485], ["Si", 0.3419, 0.9281, 0.7489], ["N", 0.2928, 0.6276, 0.96], ["O", 0.926, 0.9507, 0.7541], ["O", 0.0168, 0.1075, 0.8454], ["Si", 0.6547, 0.6376, 0.9494], ["Zr", 0.2296, 0.5177, 0.6875], ["Zr", 0.3001, 0.7411, 0.8125], ["N", 0.7109, 0.3494, 0.6648], ["O", 0.7453, 0.1461, 0.8282], ["O", 0.867, 0.3631, 0.7581], ["Si", 0.3574, 0.5035, 0.8428], ["O", 0.6761, 0.3169, 0.9039], ["Si", 0.0882, 0.2707, 0.8376], ["O", 0.4979, 0.0326, 0.9575], ["N", 0.501, 0.5035, 0.7556], ["O", 0.1063, 0.2738, 0.6691], ["O", 0.7664, 0.5709, 0.8547], ["O", 0.3186, 0.3848, 0.711], ["Zr", 0.7126, 0.7132, 0.8434], ["O", 0.0607, 0.9131, 0.8058], ["Si", 0.4303, 0.162, 0.7678], ["O", 0.7946, 0.4756, 0.7185], ["O", 0.237, 0.7774, 0.766], ["O", 0.7328, 0.802, 0.8048], ["O", 0.9762, 0.9264, 0.6667], ["O", 0.167, 0.8661, 0.9589], ["O", 0.0099, 0.8012, 0.7179], ["O", 0.9919, 0.3375, 0.8493], ["O", 0.5855, 0.4758, 0.6899], ["O", 0.2232, 0.3447, 0.9471], ["O", 0.6653, 0.3452, 0.959], ["O", 0.862, 0.9022, 0.9148], ["Zr", 0.0469, 0.8889, 0.9263], ["Zr", 0.8954, 0.286, 0.7998], ["Si", 0.6972, 0.4471, 0.8306], ["N", 0.38, 0.9027, 0.7137], ["O", 0.371, 0.2289, 0.6695], ["O", 0.9715, 0.9533, 0.9628], ["Zr", 0.7669, 0.2798, 0.8671], ["O", 0.4855, 0.8044, 0.7964], ["Si", 0.6953, 0.1994, 0.6784], ["O", 0.7658, 0.1289, 0.8949], ["N", 0.3462, 0.7381, 0.6667], ["O", 0.0727, 0.2795, 0.8019], ["O", 0.7959, 0.6345, 0.9604], ["O", 0.9282, 0.1267, 0.7171], ["O", 0.572, 0.0497, 0.6664], ["O", 0.2446, 0.3362, 0.8525], ["Si", 0.9771, 0.592, 0.8066], ["Si", 0.2697, 0.5078, 0.9345], ["O", 0.9835, 0.6919, 0.9158], ["O", 0.4314, 0.6449, 0.7129], ["Zr", 0.1789, 0.703, 0.9379], ["O", 0.4728, 0.0353, 0.7722], ["N", 0.8269, 0.0912, 0.955], ["O", 0.6519, 0.592, 0.914], ["O", 0.5811, 0.2816, 0.7519], ["Si", 0.8354, 0.0199, 0.744], ["O", 0.1531, 0.5162, 0.9129], ["Zr", 0.0547, 0.8837, 0.7623], ["O", 0.1095, 0.5003, 0.6541], ["Zr", 0.377, 0.1934, 0.8665], ["N", 0.2715, 0.0395, 0.7517], ["N", 0.4116, 0.3253, 0.9053], ["O", 0.5867, 0.2964, 0.846], ["Zr", 0.1157, 0.5869, 0.8719], ["N", 0.2359, 0.7839, 0.8948], ["O", 0.5121, 0.5145, 0.9633], ["Si", 0.4967, 0.5043, 0.8977], ["O", 0.9105, 0.4639, 0.8842], ["O", 0.2357, 0.5099, 0.7474], ["O", 0.1444, 0.8216, 0.6684], ["O", 0.7008, 0.8942, 0.8547], ["O", 0.9638, 0.6594, 0.7747], ["Zr", 0.6724, 0.9404, 0.8093], ["O", 0.1762, 0.0941, 0.9154], ["Si", 0.7311, 0.3286, 0.7376], ["Zr", 0.5164, 0.1831, 0.9316], ["O", 0.3823, 0.4822, 0.808], ["O", 0.4028, 0.5607, 0.9132], ["O", 0.9264, 0.8476, 0.859], ["O", 0.3527, 0.1972, 0.9583], ["O", 0.6536, 0.8354, 0.6661], ["O", 0.0299, 0.3905, 0.7089], ["Si", 0.3218, 0.925, 0.8724], ["O", 0.806, 0.0875, 0.7749], ["O", 0.8949, 0.3391, 0.9368], ["O", 0.0002, 0.188, 0.9063], ["O", 0.4147, 0.2638, 0.7923], ["N", 0.2718, 0.5936, 0.8447], ["Si", 0.8793, 0.198, 0.9245], ["O", 0.8422, 0.1968, 0.6677], ["O", 0.6821, 0.9192, 0.7306], ["N", 0.2145, 0.9865, 0.8577], ["O", 0.0001, 0.5676, 0.9618], ["O", 0.0812, 0.5314, 0.7944], ["N", 0.4391, 0.0797, 0.8897], ["Si", 0.2591, 0.7917, 0.6894], ["Zr", 0.835, 0.4818, 0.9289], ["Si", 0.9932, 0.8081, 0.6834], ["O", 0.6285, 0.5073, 0.8072], ["Si", 0.4791, 0.4387, 0.7888], ["O", 0.3884, 0.8951, 0.8423], ["Zr", 0.8827, 0.0227, 0.8772], ["Si", 0.0662, 0.8665, 0.8397], ["O", 0.705, 0.2039, 0.7142], ["Si", 0.4169, 0.3787, 0.684], ["Si", 0.3841, 0.5163, 0.7373]]}, "structure_after_r2scan": {"lattice_angstrom": [[9.567, 5.524, 0.0], [-9.567, 5.524, 0.0], [0.0, 0.0, 44.84]], "sites_fractional": [["Ga", 0.0096, 0.5021, 0.6227], ["Ga", 0.167, 0.8371, 0.6244], ["Ga", 0.9995, 0.9966, 0.6284], ["Ga", 0.1569, 0.3366, 0.6283], ["Ga", 0.3285, 0.677, 0.6267], ["Ga", 0.3377, 0.1784, 0.6292], ["Ga", 0.4839, 0.5037, 0.6235], ["Ga", 0.6645, 0.8349, 0.6269], ["Ga", 0.5065, 0.004, 0.6265], ["Ga", 0.6698, 0.339, 0.6241], ["Ga", 0.8326, 0.6656, 0.6243], ["Ga", 0.8342, 0.1678, 0.6234], ["N", 0.1673, 0.6775, 0.6092], ["N", 0.3371, 0.0083, 0.6147], ["N", 0.166, 0.1678, 0.6141], ["N", 0.3202, 0.5057, 0.6095], ["N", 0.5021, 0.8387, 0.6108], ["N", 0.5014, 0.3413, 0.6117], ["N", 0.6641, 0.6655, 0.6128], ["N", 0.8355, 0.0002, 0.6128], ["N", 0.6683, 0.1704, 0.6105], ["N", 0.84, 0.5047, 0.6109], ["N", 0.9985, 0.8328, 0.6111], ["N", 0.9946, 0.3281, 0.609], ["Ga", 0.168, 0.6684, 0.5669], ["Ga", 0.3347, 0.002, 0.569], ["Ga", 0.1667, 0.1672, 0.5696], ["Ga", 0.3301, 0.5006, 0.5674], ["Ga", 0.4998, 0.8336, 0.5681], ["Ga", 0.4995, 0.3339, 0.5681], ["Ga", 0.666, 0.6667, 0.5681], ["Ga", 0.8341, 0.9998, 0.5685], ["Ga", 0.6669, 0.1667, 0.5674], ["Ga", 0.8347, 0.5007, 0.5674], ["Ga", 0.0002, 0.8336, 0.5676], ["Ga", 0.0003, 0.3323, 0.5667], ["N", 0.0, 0.5, 0.5535], ["N", 0.1667, 0.8333, 0.5535], ["N", 0.0, 0.0, 0.5535], ["N", 0.1667, 0.3333, 0.5535], ["N", 0.3333, 0.6667, 0.5535], ["N", 0.3333, 0.1667, 0.5535], ["N", 0.5, 0.5, 0.5535], ["N", 0.6667, 0.8333, 0.5535], ["N", 0.5, 0.0, 0.5535], ["N", 0.6667, 0.3333, 0.5535], ["N", 0.8333, 0.6667, 0.5535], ["N", 0.8333, 0.1667, 0.5535], ["Ga", 0.0, 0.5, 0.5099], ["Ga", 0.1667, 0.8333, 0.5099], ["Ga", 0.0, 0.0, 0.5099], ["Ga", 0.1667, 0.3333, 0.5099], ["Ga", 0.3333, 0.6667, 0.5099], ["Ga", 0.3333, 0.1667, 0.5099], ["Ga", 0.5, 0.5, 0.5099], ["Ga", 0.6667, 0.8333, 0.5099], ["Ga", 0.5, 0.0, 0.5099], ["Ga", 0.6667, 0.3333, 0.5099], ["Ga", 0.8333, 0.6667, 0.5099], ["Ga", 0.8333, 0.1667, 0.5099], ["N", 0.1667, 0.6667, 0.4956], ["N", 0.3333, 1.0, 0.4956], ["N", 0.1667, 0.1667, 0.4956], ["N", 0.3333, 0.5, 0.4956], ["N", 0.5, 0.8333, 0.4956], ["N", 0.5, 0.3333, 0.4956], ["N", 0.6667, 0.6667, 0.4956], ["N", 0.8333, 1.0, 0.4956], ["N", 0.6667, 0.1667, 0.4956], ["N", 0.8333, 0.5, 0.4956], ["N", 0.0, 0.8333, 0.4956], ["N", 1.0, 0.3333, 0.4956], ["Ga", 0.1667, 0.6667, 0.452], ["Ga", 0.3333, 1.0, 0.452], ["Ga", 0.1667, 0.1667, 0.452], ["Ga", 0.3333, 0.5, 0.452], ["Ga", 0.5, 0.8333, 0.452], ["Ga", 0.5, 0.3333, 0.452], ["Ga", 0.6667, 0.6667, 0.452], ["Ga", 0.8333, 1.0, 0.452], ["Ga", 0.6667, 0.1667, 0.452], ["Ga", 0.8333, 0.5, 0.452], ["Ga", 0.0, 0.8333, 0.452], ["Ga", 1.0, 0.3333, 0.452], ["N", 0.0, 0.5, 0.4377], ["N", 0.1667, 0.8333, 0.4377], ["N", 0.0, 0.0, 0.4377], ["N", 0.1667, 0.3333, 0.4377], ["N", 0.3333, 0.6667, 0.4377], ["N", 0.3333, 0.1667, 0.4377], ["N", 0.5, 0.5, 0.4377], ["N", 0.6667, 0.8333, 0.4377], ["N", 0.5, 0.0, 0.4377], ["N", 0.6667, 0.3333, 0.4377], ["N", 0.8333, 0.6667, 0.4377], ["N", 0.8333, 0.1667, 0.4377], ["Ga", 0.0, 0.5, 0.394], ["Ga", 0.1667, 0.8333, 0.394], ["Ga", 0.0, 0.0, 0.394], ["Ga", 0.1667, 0.3333, 0.394], ["Ga", 0.3333, 0.6667, 0.394], ["Ga", 0.3333, 0.1667, 0.394], ["Ga", 0.5, 0.5, 0.394], ["Ga", 0.6667, 0.8333, 0.394], ["Ga", 0.5, 0.0, 0.394], ["Ga", 0.6667, 0.3333, 0.394], ["Ga", 0.8333, 0.6667, 0.394], ["Ga", 0.8333, 0.1667, 0.394], ["N", 0.1667, 0.6667, 0.3798], ["N", 0.3333, 1.0, 0.3798], ["N", 0.1667, 0.1667, 0.3798], ["N", 0.3333, 0.5, 0.3798], ["N", 0.5, 0.8333, 0.3798], ["N", 0.5, 0.3333, 0.3798], ["N", 0.6667, 0.6667, 0.3798], ["N", 0.8333, 1.0, 0.3798], ["N", 0.6667, 0.1667, 0.3798], ["N", 0.8333, 0.5, 0.3798], ["N", 0.0, 0.8333, 0.3798], ["N", 1.0, 0.3333, 0.3798], ["H", 0.3333, 1.0, 0.357], ["H", 0.1667, 0.1667, 0.357], ["H", 0.3333, 0.5, 0.357], ["H", 0.5, 0.8333, 0.357], ["H", 0.6667, 0.6667, 0.357], ["H", 0.6667, 0.1667, 0.357], ["H", 0.8333, 0.5, 0.357], ["H", 0.0, 0.8333, 0.357], ["H", 1.0, 0.3333, 0.357], ["Ga", 0.0019, 0.5038, 0.9995], ["Ga", 0.1665, 0.8349, 0.0008], ["Ga", 0.9963, 0.9912, 0.0034], ["Ga", 0.1692, 0.3328, 0.0013], ["Ga", 0.3325, 0.6613, 0.9999], ["Ga", 0.3371, 0.1665, 1.0], ["Ga", 0.501, 0.495, 0.0034], ["Ga", 0.6609, 0.8218, 0.0006], ["Ga", 0.5017, 0.0007, 0.9976], ["Ga", 0.669, 0.3319, 0.9997], ["Ga", 0.8314, 0.6589, 0.0014], ["Ga", 0.8301, 0.1538, 0.9954], ["N", 0.1691, 0.6691, 0.0149], ["N", 0.3346, 0.0004, 0.014], ["N", 0.1663, 0.1639, 0.013], ["N", 0.3323, 0.4946, 0.0154], ["N", 0.4985, 0.8319, 0.0132], ["N", 0.5009, 0.3279, 0.0153], ["N", 0.6673, 0.6619, 0.0168], ["N", 0.83, 0.9935, 0.015], ["N", 0.6716, 0.1643, 0.0128], ["N", 0.8333, 0.4952, 0.0154], ["N", 0.9984, 0.8261, 0.0155], ["N", 0.9987, 0.3294, 0.0107], ["Ga", 0.167, 0.6673, 0.0578], ["Ga", 0.3342, 0.0, 0.0575], ["Ga", 0.1674, 0.1667, 0.0579], ["Ga", 0.3334, 0.5001, 0.0586], ["Ga", 0.4998, 0.8339, 0.0571], ["Ga", 0.5008, 0.3325, 0.0582], ["Ga", 0.6675, 0.667, 0.0589], ["Ga", 0.8318, 0.9995, 0.0578], ["Ga", 0.6676, 0.1662, 0.0566], ["Ga", 0.8329, 0.4991, 0.0581], ["Ga", 0.9996, 0.8313, 0.0586], ["Ga", 0.9984, 0.3324, 0.0566], ["N", 0.0, 0.5, 0.0722], ["N", 0.1667, 0.8333, 0.0722], ["N", 0.0, 0.0, 0.0722], ["N", 0.1667, 0.3333, 0.0722], ["N", 0.3333, 0.6667, 0.0722], ["N", 0.3333, 0.1667, 0.0722], ["N", 0.5, 0.5, 0.0722], ["N", 0.6667, 0.8333, 0.0722], ["N", 0.5, 0.0, 0.0722], ["N", 0.6667, 0.3333, 0.0722], ["N", 0.8333, 0.6667, 0.0722], ["N", 0.8333, 0.1667, 0.0722], ["Ga", 0.0, 0.5, 0.1158], ["Ga", 0.1667, 0.8333, 0.1158], ["Ga", 0.0, 0.0, 0.1158], ["Ga", 0.1667, 0.3333, 0.1158], ["Ga", 0.3333, 0.6667, 0.1158], ["Ga", 0.3333, 0.1667, 0.1158], ["Ga", 0.5, 0.5, 0.1158], ["Ga", 0.6667, 0.8333, 0.1158], ["Ga", 0.5, 0.0, 0.1158], ["Ga", 0.6667, 0.3333, 0.1158], ["Ga", 0.8333, 0.6667, 0.1158], ["Ga", 0.8333, 0.1667, 0.1158], ["N", 0.1667, 0.6667, 0.1301], ["N", 0.3333, 1.0, 0.1301], ["N", 0.1667, 0.1667, 0.1301], ["N", 0.3333, 0.5, 0.1301], ["N", 0.5, 0.8333, 0.1301], ["N", 0.5, 0.3333, 0.1301], ["N", 0.6667, 0.6667, 0.1301], ["N", 0.8333, 1.0, 0.1301], ["N", 0.6667, 0.1667, 0.1301], ["N", 0.8333, 0.5, 0.1301], ["N", 0.0, 0.8333, 0.1301], ["N", 1.0, 0.3333, 0.1301], ["Ga", 0.1667, 0.6667, 0.1738], ["Ga", 0.3333, 1.0, 0.1738], ["Ga", 0.1667, 0.1667, 0.1738], ["Ga", 0.3333, 0.5, 0.1738], ["Ga", 0.5, 0.8333, 0.1738], ["Ga", 0.5, 0.3333, 0.1738], ["Ga", 0.6667, 0.6667, 0.1738], ["Ga", 0.8333, 1.0, 0.1738], ["Ga", 0.6667, 0.1667, 0.1738], ["Ga", 0.8333, 0.5, 0.1738], ["Ga", 0.0, 0.8333, 0.1738], ["Ga", 1.0, 0.3333, 0.1738], ["N", 0.0, 0.5, 0.188], ["N", 0.1667, 0.8333, 0.188], ["N", 0.0, 0.0, 0.188], ["N", 0.1667, 0.3333, 0.188], ["N", 0.3333, 0.6667, 0.188], ["N", 0.3333, 0.1667, 0.188], ["N", 0.5, 0.5, 0.188], ["N", 0.6667, 0.8333, 0.188], ["N", 0.5, 0.0, 0.188], ["N", 0.6667, 0.3333, 0.188], ["N", 0.8333, 0.6667, 0.188], ["N", 0.8333, 0.1667, 0.188], ["Ga", 0.0, 0.5, 0.2317], ["Ga", 0.1667, 0.8333, 0.2317], ["Ga", 0.0, 0.0, 0.2317], ["Ga", 0.1667, 0.3333, 0.2317], ["Ga", 0.3333, 0.6667, 0.2317], ["Ga", 0.3333, 0.1667, 0.2317], ["Ga", 0.5, 0.5, 0.2317], ["Ga", 0.6667, 0.8333, 0.2317], ["Ga", 0.5, 0.0, 0.2317], ["Ga", 0.6667, 0.3333, 0.2317], ["Ga", 0.8333, 0.6667, 0.2317], ["Ga", 0.8333, 0.1667, 0.2317], ["N", 0.1667, 0.6667, 0.246], ["N", 0.3333, 1.0, 0.246], ["N", 0.1667, 0.1667, 0.246], ["N", 0.3333, 0.5, 0.246], ["N", 0.5, 0.8333, 0.246], ["N", 0.5, 0.3333, 0.246], ["N", 0.6667, 0.6667, 0.246], ["N", 0.8333, 1.0, 0.246], ["N", 0.6667, 0.1667, 0.246], ["N", 0.8333, 0.5, 0.246], ["N", 0.0, 0.8333, 0.246], ["N", 1.0, 0.3333, 0.246], ["H", 0.3333, 1.0, 0.2687], ["H", 0.1667, 0.1667, 0.2687], ["H", 0.3333, 0.5, 0.2687], ["H", 0.5, 0.8333, 0.2687], ["H", 0.6667, 0.6667, 0.2687], ["H", 0.6667, 0.1667, 0.2687], ["H", 0.8333, 0.5, 0.2687], ["H", 0.0, 0.8333, 0.2687], ["H", 1.0, 0.3333, 0.2687], ["O", 0.3878, 0.4723, 0.6604], ["O", 0.8523, 0.6427, 0.6705], ["O", 0.1478, 0.6449, 0.7079], ["Si", 0.7339, 0.4842, 0.6865], ["N", 0.0773, 0.7068, 0.8346], ["N", 0.5094, 0.5482, 0.8613], ["Zr", 0.5399, 0.8417, 0.6984], ["Si", 0.2811, 0.2408, 0.9315], ["N", 0.8356, 0.4301, 0.8178], ["Si", 0.9765, 0.2389, 0.6922], ["Zr", 0.0761, 0.5459, 0.7482], ["N", 0.6765, 0.7947, 0.9591], ["Si", 0.8233, 0.9373, 0.9482], ["Si", 0.3411, 0.923, 0.7496], ["N", 0.2939, 0.6259, 0.96], ["O", 0.9227, 0.9456, 0.7543], ["O", 0.0193, 0.1033, 0.8454], ["Si", 0.6548, 0.6353, 0.9492], ["Zr", 0.2281, 0.5137, 0.6885], ["Zr", 0.3025, 0.739, 0.8128], ["N", 0.7101, 0.3465, 0.6652], ["O", 0.7485, 0.1443, 0.8286], ["O", 0.8647, 0.3589, 0.7583], ["Si", 0.3587, 0.5, 0.8424], ["O", 0.678, 0.3156, 0.9038], ["Si", 0.0905, 0.2661, 0.8373], ["O", 0.4988, 0.033, 0.9578], ["N", 0.4997, 0.4952, 0.7554], ["O", 0.1027, 0.2663, 0.6695], ["O", 0.769, 0.5688, 0.8543], ["O", 0.3164, 0.3804, 0.711], ["Zr", 0.7155, 0.7117, 0.8443], ["O", 0.0568, 0.9074, 0.8061], ["Si", 0.4281, 0.156, 0.7683], ["O", 0.7904, 0.4713, 0.7189], ["O", 0.2379, 0.7712, 0.7663], ["O", 0.7348, 0.7996, 0.8056], ["O", 0.9751, 0.9229, 0.6669], ["O", 0.1664, 0.8633, 0.9587], ["O", 0.0088, 0.7966, 0.7181], ["O", 0.9942, 0.3317, 0.8493], ["O", 0.5834, 0.4734, 0.6895], ["O", 0.2251, 0.3432, 0.9473], ["O", 0.6668, 0.3443, 0.959], ["O", 0.8608, 0.9004, 0.9146], ["Zr", 0.0442, 0.8853, 0.9258], ["Zr", 0.898, 0.2829, 0.7998], ["Si", 0.699, 0.4444, 0.8303], ["N", 0.378, 0.8977, 0.7142], ["O", 0.37, 0.2251, 0.6695], ["O", 0.969, 0.948, 0.9628], ["Zr", 0.7691, 0.2785, 0.8669], ["O", 0.4871, 0.7987, 0.7969], ["Si", 0.6938, 0.1961, 0.6787], ["O", 0.7682, 0.1289, 0.895], ["N", 0.3448, 0.7343, 0.6673], ["O", 0.0741, 0.2744, 0.8017], ["O", 0.7969, 0.634, 0.9602], ["O", 0.9257, 0.1237, 0.7177], ["O", 0.5699, 0.0469, 0.6666], ["O", 0.2469, 0.3324, 0.8522], ["Si", 0.9787, 0.5885, 0.807], ["Si", 0.2708, 0.5065, 0.9345], ["O", 0.9853, 0.6889, 0.916], ["O", 0.4322, 0.6406, 0.7133], ["Zr", 0.181, 0.7025, 0.9374], ["O", 0.4724, 0.0301, 0.7728], ["N", 0.8288, 0.0898, 0.9552], ["O", 0.6511, 0.5898, 0.9138], ["O", 0.5786, 0.2759, 0.7523], ["Si", 0.8334, 0.0162, 0.7444], ["O", 0.1542, 0.5144, 0.913], ["Zr", 0.0522, 0.8796, 0.7628], ["O", 0.1123, 0.4949, 0.6539], ["Zr", 0.3797, 0.1923, 0.8659], ["N", 0.2691, 0.0323, 0.753], ["N", 0.4116, 0.3218, 0.9053], ["O", 0.5892, 0.2946, 0.8462], ["Zr", 0.1177, 0.5844, 0.8716], ["N", 0.2382, 0.7808, 0.8946], ["O", 0.5136, 0.5113, 0.9633], ["Si", 0.496, 0.5005, 0.8974], ["O", 0.9141, 0.4595, 0.8847], ["O", 0.2339, 0.5054, 0.7469], ["O", 0.1424, 0.8171, 0.6686], ["O", 0.7019, 0.8918, 0.8554], ["O", 0.9654, 0.6542, 0.7748], ["Zr", 0.6729, 0.9373, 0.81], ["O", 0.1756, 0.0901, 0.9164], ["Si", 0.7288, 0.3241, 0.7379], ["Zr", 0.5178, 0.182, 0.9313], ["O", 0.3845, 0.4792, 0.8078], ["O", 0.4026, 0.5573, 0.913], ["O", 0.9304, 0.8455, 0.8601], ["O", 0.354, 0.1959, 0.9584], ["O", 0.6531, 0.8313, 0.6666], ["O", 0.027, 0.3866, 0.7089], ["Si", 0.3234, 0.9231, 0.8724], ["O", 0.8052, 0.0837, 0.7752], ["O", 0.8968, 0.3372, 0.9375], ["O", 0.0021, 0.1869, 0.9065], ["O", 0.4142, 0.2578, 0.7932], ["N", 0.2723, 0.5896, 0.8446], ["Si", 0.8809, 0.1971, 0.9246], ["O", 0.8401, 0.1928, 0.668], ["O", 0.6798, 0.9156, 0.731], ["N", 0.2181, 0.9857, 0.8575], ["O", 0.0012, 0.5674, 0.962], ["O", 0.0805, 0.5254, 0.7946], ["N", 0.4388, 0.0784, 0.8899], ["Si", 0.2574, 0.7881, 0.6899], ["Zr", 0.837, 0.4793, 0.9288], ["Si", 0.9916, 0.8045, 0.6837], ["O", 0.6295, 0.5021, 0.8068], ["Si", 0.4792, 0.4329, 0.7887], ["O", 0.3905, 0.8921, 0.8425], ["Zr", 0.8848, 0.0232, 0.8771], ["Si", 0.0687, 0.8647, 0.8401], ["O", 0.7034, 0.2, 0.7145], ["Si", 0.4145, 0.3745, 0.684], ["Si", 0.3834, 0.5109, 0.7376]]}, "definitions": "The barrier for holes is the channel's valence edge less the insulator's, and that for electrons is the insulator's conduction edge less the channel's. By our own rule, the glass's valence edge passes over one filled level for every 20 anions, which in oxides usually puts it 0.2 to 0.7 eV under the highest, and with nitrogen can put it further. Its conduction edge passes over up to as many empty levels that are spread over fewer than ten atoms.", "run_times": ["r²SCAN and HSE06 on the channel's crystal (4 atoms): 11 s on 16 vCPUs (Intel Xeon).", "melt, quench and vibrations of the glass with PET-MAD, 6 runs (113 atoms): 2,945 to 4,755 s each on 4 vCPUs (AMD EPYC).", "r²SCAN relaxation of the glass in the DFT code, 6 runs (113 atoms): 124 to 334 s each on 16 vCPUs (AMD EPYC, Intel Xeon).", "levels of the glass in the DFT code, once with HSE06 and twice with dielectric-dependent PBE0, 6 runs (113 atoms): 223 to 421 s each on 16 vCPUs (AMD EPYC, Intel Xeon).", "melt and quench of the insulator on the channel with PET-MAD, 10 runs (289 atoms): 1,328 to 1,519 s each on 16 vCPUs (AMD EPYC).", "r²SCAN relaxation of the stack in the DFT code, 10 runs (379 atoms): 303 to 977 s each on 16 vCPUs (AMD EPYC, Intel Xeon)."]}